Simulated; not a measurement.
{"formula": "PaNi2H6", "space_group": "P6/mmm", "property": "relaxed structure and formation energy", "method": {"name": "r²SCAN", "program": "dft", "known_error": "On compounds of Pa to Cm in our tests, with or without rVV10, it missed over 50 measured formation enthalpies by 0.07 to 0.08 eV per atom and 147 volumes by 2.2% on average. Its competing phases and elements may have used any of our builds. Put on one zero, their energies agreed within 0.13 meV per atom in nine of ten, but about one magnetic run in fifty ended in another state."}, "notes": ["A learned potential took the relaxation's first steps, and DFT finished it. No distortion of lower symmetry was looked for, except any that an order of spins or orbitals brings, so the crystal may be unstable against one.", "The values with spin–orbit coupling rest on a further run, with no atom moved and the spins started along c. All the others leave it out. With Pa to Cm we haven't tested the coupling's effect on the formation energy against measurement, and it can differ much between functionals and between programs.", "The hull is built from a list of measured and predicted phases of these elements, in the same method. Most of those were relaxed by a learned potential and then loosely by DFT, which in a few left the potential's cell as it was.", "In our tests the cohesive energies of 22 transition metals missed by 0.4 eV per atom on average, and a compound carries its elements' errors in proportion.", "In our tests the cohesive energies of Th to Cm missed by up to 1 eV per atom.", "The states at the Fermi level are averaged over about 0.1 eV.", "The formation energy leaves out zero-point energy, which matters with so much hydrogen.", "Our list of phases has no other structure of this formula, so none was compared.", "Few compounds of Pa have been made, so a missing competing phase is likelier than usual.", "A partly filled 5f shell has several states in r²SCAN, and a calculation can end in one that is up to 0.1 eV per atom above the lowest, with another gap and another ranking of the magnetic orders. In our tests, r²SCAN's volumes for metals with moments on uranium, plutonium or americium ran from 6% too small to 15% too large.", "Protactinium has no stable isotope, so this crystal is radioactive.", "r²SCAN can give a metal moments that are too large, or that the real one lacks, and can choose the wrong order."], "caution": "Some of these results are doubtful; see the notes after them.", "structure": {"cell": {"a": 4.356, "c": 4.135}, "sites": [["Pa", "1a", 0, 0, 0], ["Ni", "2d", "1/3", "2/3", 0.5], ["H", "6i", 0.5, 0, 0.2452]], "relaxed_in": "r²SCAN", "before_relaxation": {"source": "a calculated one from the Alexandria database", "space_group": "P6/mmm", "cell": {"a": 4.315, "c": 4.144}, "sites": [["Pa", "1a", 0, 0, 0], ["Ni", "2d", "1/3", "2/3", 0.5], ["H", "6i", 0.5, 0, 0.2289]]}}, "values": {"formation_energy_eV_per_atom": -0.301, "energy_above_hull_meV_per_atom": 0, "cohesive_energy_eV_per_atom": 3.6, "band_gap_eV": 0.0, "states_at_fermi_level_per_eV_per_atom": 0.22, "unenhanced_sommerfeld_coefficient_mJ_per_K2_per_mol_of_atoms": 0.51, "density_g_per_cm3": 8.66, "volume_Å3_per_atom": 7.55, "magnetic_order": "ferromagnetic", "kind_of_order_is_decided_in_this_method": true, "net_moment_μB_per_formula_unit": 1.47, "formation_energy_with_spin_orbit_eV_per_atom": -0.299, "band_gap_with_spin_orbit_eV": 0.0, "states_at_fermi_level_with_spin_orbit_per_eV_per_atom": 0.27, "dimensions_of_bonding": 3, "is_polar": false, "nearest_neighbours_Å": {"Ni–H": 1.64, "Pa–H": 2.4}, "neighbours": {"Pa": "12 H at 2.40 Å and 12 Ni at 3.26 Å", "Ni": "6 H at 1.64 Å, 3 Ni at 2.52 Å and 6 Pa at 3.26 Å [NiH₆ trigonal prism]", "H": "2 Ni at 1.64 Å (100° apart) and 2 Pa at 2.40 Å"}, "lowest_mixture_of_other_formulas": [{"formula": "H2", "share_of_atoms": 0.417}, {"formula": "Pa4H15", "space_group": "I-43d", "share_of_atoms": 0.317, "formation_energy_eV_per_atom": -0.402, "structure_is_by_analogy": true}, {"formula": "PaNi5", "space_group": "P6/mmm", "share_of_atoms": 0.267, "formation_energy_eV_per_atom": -0.355, "structure_is_by_analogy": true}], "energy_above_that_mixture_meV_per_atom": -78}, "notes_on_the_results": {"notes": ["Through its 12 H, Pa shares edges with 6 Pa and 12 Ni. Through its 6 H, Ni shares edges with 6 Pa and 3 Ni.", "The formation energy is relative to tetragonal Pa, ferromagnetic fcc Ni and H₂ molecules.", "The relaxed crystal is itself among the listed phases, one from Alexandria.", "The moments on protactinium are the spins alone, without the orbital moment, which opposes the spin and is usually as large or larger. The real moments on protactinium, and their order, may be quite different, and in many such metals they vanish.", "Its electrons could fill whole bands, but these overlap the next by at least 0.91 eV. DFT can miss strong correlation in the 5f bands of protactinium, so the real states at the Fermi level may be quite different."]}, "run_times": {"relaxation_and_ground_state": ["The learned potential PET-OMat, first guess at the structure, which DFT may not use (9 atoms): 10 s on 4 vCPUs (Intel Xeon).", "r²SCAN single point, 9 runs: from 9 s (9 atoms, 810 k-points, light settings) to 24 s (9 atoms, 12×12×12 k-mesh, spin-polarised) on 4 vCPUs (Intel Xeon), summing to 2.3 min.", "r²SCAN single point, 9 runs (spin-polarised): from 10 s (18 atoms, 864 k-points) to 2.5 min (36 atoms, 360 k-points, light settings) on 16 vCPUs (Intel Xeon), summing to 5.7 min.", "r²SCAN relaxation, 3 runs (spin-polarised): from 12 s (9 atoms, 9×9×9 k-mesh, 7 steps) to 24 s (18 atoms, 864 k-points, 4 steps) on 16 vCPUs (Intel Xeon), summing to 52 s.", "r²SCAN single point with band energies (9 atoms, 12×12×12 k-mesh, bands at 255 k-points, spin-polarised): 14 s on 16 vCPUs (Intel Xeon).", "r²SCAN single point with density of states (9 atoms, 7×7×7 k-mesh, 14×14×14 k-mesh for the density of states, spin-polarised): 6 s on 16 vCPUs (Intel Xeon).", "r²SCAN+SOC single point with density of states (9 atoms, 7×7×7 k-mesh, 14×14×14 k-mesh for the density of states): 16 s on 16 vCPUs (Intel Xeon).", "Together these used 2.1 vCPU-hours."]}}